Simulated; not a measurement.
{"material": "amorphous SiO₂/largely crystalline HfO₂ with an oxide layer of 75% Sn and 25% Ge", "family": "dipole layers between amorphous silica and largely crystalline hafnia", "design": {"dopant": "Sn", "codopant": "Ge", "share": 25}, "added_cations_1e14_per_cm2": {"Ge": 1.81, "Sn": 5.44}, "method": "Learned potentials made this structure. NEP89 quenched the two films, and PET-MAD relaxed them, and then, with every mass set to 25 u, melted the middle of the stack at 5000 K, held it at 3200 K for 4.5 ps, cooled it to 1400 K in 9 ps and then to 100 K, and relaxed it. r²SCAN at 500 eV (PAW, Γ point, dipole correction) then relaxed it for up to 12 steps, towards 0.12 eV/Å. Atoms tagged 0 stayed where the potentials put them, and those tagged 2 moved as one body. The undoped stacks' and crystalline oxides' values were calculated beforehand in the DFT code, with the same PAW files. A threshold shift is the vacuum step of a blank, which is the same stack with a layer of HfO₂, less this stack's.", "check_against_measurements": "This method missed its check: for six elements, differences between mean shifts were 0.32 V off, where 0.25 was allowed and predicting no change gives 0.44. That supports a large change's direction, and not its size. The other quantities are unchecked. No measured shift was compared for Ge. No measured shift was compared for Sn.", "limits": "There is no silicon channel, gate metal or fixed charge, and the layer was put at the interface by hand. The potentials have no explicit long-range electrostatics. PET-MAD's energies favour large dipoles more than r²SCAN's do, so it probably exaggerates differences between layers. The slab's free faces can set its gap. The melt's height is fixed by an assumed volume for each oxide, which the added thickness mostly repeats.", "note": "This is one small glass. Its step scatters from glass to glass by 0.6 to 1.2 V, depending on the layer, so only the mean of many is a prediction. A state's shares are as the DFT code divides it among the atoms, and another division would give other shares.", "zero_of_the_shifts": "The blank only adds HfO₂ to HfO₂, which should shift nothing, yet its vacuum step lies 0.26 ± 0.05 V from that of the stack with no layer, for an unknown cause. So the zero of these shifts is unsure by about that much, and those from the blank were mostly more negative than the measured ones.", "threshold_shift_of_all_cells_V": {"mean": 0.03, "standard_error": 0.074, "cells": 123, "mean_from_the_stack_with_no_layer": 0.295}, "r2SCAN": {"vacuum_step_hafnia_less_silica_eV": -1.368, "slab_gap_eV": 2.126, "highest_filled_state_shares": {"Si": 0.0, "O": 0.95, "Hf": 0.05, "Ge": 0.0, "Sn": 0.0}, "lowest_empty_state_shares": {"Si": 0.02, "O": 0.58, "Hf": 0.04, "Ge": 0.01, "Sn": 0.35}, "threshold_shift_V": -0.112, "largest_force_left_eV_per_angstrom": 0.115, "dopants": {"Ge": {"effective_coordination_number": 3.96, "oxygen_bond_angstrom": 1.76, "share_of_its_oxygens_on_Si": 0.0, "share_of_its_oxygens_on_Hf": 0.43}, "Sn": {"effective_coordination_number": 4.88, "oxygen_bond_angstrom": 2.028, "share_of_its_oxygens_on_Si": 0.48, "share_of_its_oxygens_on_Hf": 0.35}}, "Si_O_Si_bridges": 42, "oxygens_on_one_Si": 12, "O_O_bonds": 0}, "structure_from_the_learned_potentials": {"cell_angstrom": [10.5, 10.5, 29.0], "elements": "Si O Si O O O O O O Si O O Si O O O Si O O O Si O O O Si O O O O O Si O Si Si Si Si Si Si O O O O O Si Si O O O Si O O Si O Si Si O O Si O Si O O O O Si O O O O O Si O O Hf O O O O O O O O Hf Hf O Hf O O Hf O O O O O O O O O Hf Hf Hf Hf Hf Hf Hf O Hf O O O O O Hf Hf Hf Hf O O O Hf O O O Hf O O O Hf O O O O O Hf Hf O O O O Hf O Hf O O O O O Ge O O Sn O O O Ge O O Sn Sn Sn O O Sn O O O Sn O", "tags": "001010011000010001111111000001010000111000110110110101100110010001101110211221221112112121212112221212111221111211212211222211222212122112121221111111111111111111111111", "positions_angstrom": [[4.132, 8.754, 5.72], [2.688, 8.373, 5.018], [9.233, 1.249, 13.465], [7.721, 10.191, 6.081], [9.762, 10.218, 13.288], [3.812, 10.216, 6.328], [1.936, 1.716, 5.838], [2.967, 10.219, 10.214], [2.482, 7.953, 11.962], [5.612, 3.394, 6.432], [0.353, 2.418, 7.928], [10.269, 0.332, 6.434], [8.254, 7.881, 8.255], [9.484, 2.864, 10.098], [8.756, 3.938, 7.69], [3.432, 5.638, 8.138], [9.342, 2.672, 8.522], [1.147, 1.449, 10.202], [6.861, 6.553, 11.771], [4.959, 4.318, 10.422], [3.416, 8.807, 10.803], [6.762, 2.428, 10.298], [5.356, 2.578, 12.439], [1.466, 6.283, 9.812], [0.407, 1.832, 6.39], [3.043, 1.366, 8.108], [9.001, 9.326, 8.238], [4.945, 4.82, 6.008], [0.233, 7.231, 5.339], [10.477, 8.563, 11.268], [9.237, 6.753, 5.778], [3.58, 7.842, 9.538], [8.638, 3.799, 6.063], [2.546, 6.866, 8.763], [3.883, 5.871, 6.583], [1.753, 7.31, 5.865], [7.93, 6.068, 10.602], [4.247, 3.351, 11.498], [3.45, 2.272, 10.635], [9.83, 2.774, 5.562], [2.514, 5.866, 5.688], [5.71, 3.415, 8.036], [7.692, 3.891, 12.198], [10.247, 1.694, 10.928], [7.04, 8.724, 5.862], [7.288, 4.972, 9.611], [9.365, 0.33, 10.795], [8.46, 1.379, 8.044], [6.204, 3.78, 9.528], [7.717, 1.359, 12.78], [4.424, 7.41, 6.608], [9.4, 9.577, 11.83], [5.634, 8.903, 5.058], [7.291, 7.686, 12.87], [6.922, 2.497, 11.94], [9.16, 6.843, 7.401], [8.917, 5.226, 5.35], [2.657, 1.222, 9.704], [8.027, 7.43, 9.735], [3.354, 1.25, 6.539], [6.888, 8.104, 7.384], [9.385, 5.776, 11.225], [7.098, 3.296, 5.766], [4.581, 2.198, 6.028], [8.854, 0.055, 7.194], [10.476, 8.683, 19.978], [3.944, 3.594, 15.012], [1.863, 7.658, 7.485], [7.951, 8.907, 12.091], [4.687, 8.967, 11.795], [4.134, 4.758, 13.935], [8.114, 7.74, 5.115], [9.081, 1.526, 23.928], [6.455, 1.428, 18.88], [5.876, 3.721, 19.523], [6.272, 1.524, 23.978], [9.082, 5.029, 23.925], [5.821, 6.535, 18.98], [1.342, 3.275, 22.166], [3.837, 8.525, 23.929], [8.074, 5.36, 20.094], [3.139, 7.151, 17.946], [4.047, 6.851, 19.894], [10.376, 10.273, 23.554], [3.42, 4.327, 12.527], [3.917, 3.17, 19.763], [3.832, 1.531, 23.924], [9.425, 4.583, 14.731], [7.709, 1.526, 22.455], [7.821, 1.376, 20.346], [3.873, 6.774, 21.969], [2.6, 1.518, 20.182], [9.088, 8.527, 23.928], [3.22, 5.065, 20.272], [4.508, 2.341, 17.862], [3.829, 5.029, 23.929], [6.271, 5.024, 23.979], [3.867, 3.282, 21.969], [1.426, 1.55, 18.386], [5.126, 6.775, 23.555], [9.145, 10.345, 19.873], [2.46, 5.027, 22.453], [0.634, 4.632, 17.752], [9.271, 6.952, 19.856], [6.978, 4.878, 18.443], [6.592, 3.276, 22.165], [10.379, 6.776, 23.55], [3.505, 6.236, 14.528], [8.357, 7.506, 17.991], [10.414, 9.334, 17.438], [0.144, 2.661, 17.154], [9.118, 3.274, 21.971], [5.383, 2.807, 16.124], [6.538, 8.589, 18.746], [7.709, 5.026, 22.454], [3.905, 10.276, 19.817], [9.121, 10.274, 21.971], [1.022, 5.026, 23.976], [5.68, 0.911, 15.533], [1.372, 8.4, 18.546], [1.022, 1.524, 23.982], [6.278, 8.527, 23.98], [6.595, 10.275, 22.162], [5.121, 3.276, 23.552], [8.218, 6.811, 13.889], [0.476, 6.408, 18.81], [6.597, 6.777, 22.168], [5.129, 10.274, 23.553], [1.345, 10.276, 22.166], [3.872, 10.272, 21.972], [5.916, 8.005, 16.826], [9.122, 6.777, 21.968], [7.215, 2.774, 17.498], [2.464, 8.527, 22.455], [2.458, 1.526, 22.455], [7.772, 10.276, 18.385], [10.477, 1.187, 19.511], [1.348, 6.777, 22.16], [5.055, 1.397, 20.294], [10.372, 3.274, 23.555], [7.126, 3.5, 15.145], [7.713, 8.526, 22.456], [1.028, 8.524, 23.978], [2.106, 3.481, 18.554], [5.314, 10.24, 18.316], [9.27, 1.602, 15.006], [5.468, 5.062, 16.822], [9.141, 8.432, 16.615], [7.909, 8.484, 20.338], [2.63, 8.425, 20.237], [7.569, 4.926, 13.828], [5.13, 8.622, 20.198], [2.375, 10.206, 18.296], [9.025, 4.669, 17.553], [0.103, 5.912, 14.843], [8.014, 9.319, 15.645], [4.009, 8.679, 15.271], [4.397, 6.742, 16.426], [6.018, 9.511, 15.494], [0.6, 6.75, 11.499], [1.236, 5.23, 16.027], [5.62, 5.337, 13.755], [3.985, 7.984, 13.401], [0.922, 6.19, 13.353], [6.051, 8.232, 13.82], [10.199, 7.365, 15.719], [8.858, 3.086, 16.209], [10.252, 2.123, 12.497]]}, "structure_after_r2SCAN": {"cell_angstrom": [10.5, 10.5, 29.0], "elements": "Si O Si O O O O O O Si O O Si O O O Si O O O Si O O O Si O O O O O Si O Si Si Si Si Si Si O O O O O Si Si O O O Si O O Si O Si Si O O Si O Si O O O O Si O O O O O Si O O Hf O O O O O O O O Hf Hf O Hf O O Hf O O O O O O O O O Hf Hf Hf Hf Hf Hf Hf O Hf O O O O O Hf Hf Hf Hf O O O Hf O O O Hf O O O Hf O O O O O Hf Hf O O O O Hf O Hf O O O O O Ge O O Sn O O O Ge O O Sn Sn Sn O O Sn O O O Sn O", "tags": "001010011000010001111111000001010000111000110110110101100110010001101110211221221112112121212112221212111221111211212211222211222212122112121221111111111111111111111111", "positions_angstrom": [[4.132, 8.754, 5.72], [2.688, 8.373, 5.018], [9.208, 1.287, 13.47], [7.721, 10.191, 6.081], [9.738, 10.254, 13.325], [3.812, 10.216, 6.328], [1.936, 1.716, 5.838], [2.976, 10.206, 10.226], [2.479, 7.912, 11.964], [5.612, 3.394, 6.432], [0.353, 2.418, 7.928], [10.269, 0.332, 6.434], [8.254, 7.881, 8.255], [9.48, 2.852, 10.098], [8.756, 3.938, 7.69], [3.432, 5.638, 8.138], [9.342, 2.672, 8.522], [1.138, 1.415, 10.203], [6.834, 6.588, 11.77], [4.928, 4.32, 10.426], [3.415, 8.788, 10.811], [6.75, 2.454, 10.295], [5.33, 2.581, 12.431], [1.452, 6.301, 9.816], [0.407, 1.832, 6.39], [3.043, 1.366, 8.108], [9.001, 9.326, 8.238], [4.945, 4.82, 6.008], [0.233, 7.231, 5.339], [10.47, 8.566, 11.342], [9.237, 6.753, 5.778], [3.585, 7.834, 9.538], [8.638, 3.799, 6.063], [2.546, 6.866, 8.763], [3.883, 5.871, 6.583], [1.753, 7.31, 5.865], [7.905, 6.093, 10.611], [4.213, 3.348, 11.497], [3.436, 2.259, 10.63], [9.83, 2.774, 5.562], [2.514, 5.866, 5.688], [5.71, 3.415, 8.036], [7.654, 3.912, 12.21], [10.241, 1.681, 10.929], [7.04, 8.724, 5.862], [7.259, 4.997, 9.62], [9.353, 0.32, 10.818], [8.46, 1.379, 8.044], [6.18, 3.8, 9.53], [7.699, 1.387, 12.774], [4.424, 7.41, 6.608], [9.386, 9.588, 11.876], [5.634, 8.903, 5.058], [7.254, 7.703, 12.892], [6.895, 2.513, 11.934], [9.16, 6.843, 7.401], [8.917, 5.226, 5.35], [2.652, 1.202, 9.702], [8.028, 7.448, 9.741], [3.354, 1.25, 6.539], [6.888, 8.104, 7.384], [9.356, 5.796, 11.248], [7.098, 3.296, 5.766], [4.581, 2.198, 6.028], [8.854, 0.055, 7.194], [10.39, 8.738, 20.009], [3.892, 3.607, 15.009], [1.863, 7.658, 7.485], [7.935, 8.923, 12.137], [4.669, 8.95, 11.824], [4.06, 4.766, 13.931], [8.114, 7.74, 5.115], [9.0, 1.587, 23.976], [6.377, 1.486, 18.939], [5.798, 3.749, 19.549], [6.19, 1.584, 24.027], [9.0, 5.089, 23.974], [5.743, 6.58, 19.031], [1.26, 3.336, 22.215], [3.756, 8.585, 23.978], [7.995, 5.415, 20.128], [3.07, 7.204, 17.977], [3.972, 6.91, 19.948], [10.295, 10.334, 23.603], [3.366, 4.311, 12.52], [3.824, 3.232, 19.806], [3.751, 1.592, 23.972], [9.343, 4.605, 14.758], [7.628, 1.586, 22.504], [7.742, 1.431, 20.391], [3.792, 6.835, 22.018], [2.514, 1.577, 20.222], [9.006, 8.587, 23.977], [3.145, 5.126, 20.31], [4.399, 2.406, 17.886], [3.748, 5.089, 23.978], [6.19, 5.085, 24.028], [3.785, 3.342, 22.018], [1.339, 1.594, 18.435], [5.045, 6.836, 23.603], [9.05, 10.395, 19.931], [2.379, 5.087, 22.502], [0.52, 4.675, 17.808], [9.195, 7.009, 19.915], [6.891, 4.929, 18.488], [6.511, 3.336, 22.214], [10.297, 6.836, 23.599], [3.447, 6.237, 14.551], [8.285, 7.557, 18.032], [10.36, 9.361, 17.446], [0.034, 2.697, 17.201], [9.037, 3.335, 22.02], [5.294, 2.816, 16.157], [6.456, 8.642, 18.791], [7.627, 5.086, 22.503], [3.823, 10.332, 19.864], [9.04, 10.334, 22.019], [0.941, 5.086, 24.025], [5.584, 0.919, 15.573], [1.287, 8.447, 18.588], [0.94, 1.585, 24.031], [6.197, 8.587, 24.029], [6.514, 10.335, 22.211], [5.04, 3.336, 23.601], [8.139, 6.807, 13.924], [0.385, 6.451, 18.856], [6.516, 6.837, 22.217], [5.048, 10.334, 23.602], [1.264, 10.336, 22.215], [3.79, 10.333, 22.02], [5.824, 8.04, 16.869], [9.04, 6.837, 22.017], [7.113, 2.798, 17.51], [2.383, 8.587, 22.504], [2.376, 1.586, 22.504], [7.697, 10.326, 18.429], [10.401, 1.215, 19.559], [1.266, 6.838, 22.209], [4.962, 1.457, 20.335], [10.291, 3.335, 23.604], [7.029, 3.532, 15.168], [7.632, 8.586, 22.505], [0.947, 8.584, 24.026], [1.981, 3.536, 18.623], [5.232, 10.294, 18.36], [9.212, 1.678, 15.003], [5.393, 5.118, 16.846], [9.074, 8.463, 16.651], [7.824, 8.538, 20.38], [2.547, 8.47, 20.278], [7.483, 4.934, 13.839], [5.05, 8.678, 20.239], [2.29, 10.253, 18.354], [8.913, 4.713, 17.565], [0.028, 5.928, 14.875], [7.939, 9.351, 15.682], [3.941, 8.698, 15.262], [4.312, 6.77, 16.461], [5.951, 9.526, 15.52], [0.584, 6.744, 11.514], [1.148, 5.266, 16.084], [5.535, 5.356, 13.695], [3.956, 7.958, 13.416], [0.855, 6.186, 13.382], [6.012, 8.244, 13.846], [10.116, 7.395, 15.726], [8.764, 3.124, 16.238], [10.245, 2.131, 12.493]]}, "run_times": ["melt and quench of 2 cells with the learned potential PET-MAD, 64 runs (168 atoms): 3,478 to 8,667 s each on 4 vCPUs (AMD EPYC).", "r²SCAN relaxation, 128 runs (168 atoms): 98 to 833 s each on 16 vCPUs (AMD EPYC, Intel Xeon).", "HSE06 single point, 4 runs (168 atoms): 520 to 907 s each on 16 vCPUs (AMD EPYC, Intel Xeon)."]}